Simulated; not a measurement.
{"formula": "Ag2ZnGeTe4", "space_group": "I-4", "property": "Pockels effect", "method": {"name": "r²SCAN perturbation theory for χ⁽²⁾, the Raman tensors and the Born charges, and r²SCAN+rVV10 finite displacements for the vibrations at Γ, in a clamped cell at 0 K and at low optical frequency", "program": "The DFT code, with our own scripts for combining those by Veithen, Gonze and Ghosez's formula", "known_error": "The error of these figures isn't known, since our tests against measurement counted no such run."}, "notes": ["If spin–orbit coupling, which this response leaves out, makes the real gap narrower than r²SCAN's is without it, the electrons' response is probably larger, and if it closes or inverts the gap these values don't hold.", "The remaining notes are on the crystal's structure and ground state.", "The ground state's two gaps alone don't show whether spin–orbit coupling has inverted the bands.", "r²SCAN+rVV10 puts Cu's and Ag's filled d levels too high, so such a compound's gap is typically 0.6 to 1.1 eV too narrow, and can close.", "With spin–orbit coupling a gap in r²SCAN+rVV10 is usually too narrow, unless the bands are inverted, so it needn't be nearer the real one than the gap without."], "caution": "Some of these results are doubtful; see the notes after them.", "values": {"largest_r_pm_per_V": null, "largest_n3r_pm_per_V": null, "largest_n3r_over_the_permittivity_along_the_field_pm_per_V": null}, "structure": {"cell": {"a": 6.319, "c": 12.005}, "sites": [["Ag", "2a", 0, 0, 0], ["Ag", "2c", 0, 0.5, 0.25], ["Zn", "2b", 0, 0, 0.5], ["Ge", "2d", 0, 0.5, 0.75], ["Te", "8g", 0.2305, 0.2534, 0.6242]], "relaxed_in": "r²SCAN+rVV10", "starting_structure": "a calculated one, made by putting other elements into a structure from the Materials Project or the Crystallography Open Database and relaxing it with the learned potential PET-OMat"}, "ground_state": {"method": "r²SCAN+rVV10", "program": "dft", "energy_above_hull_meV_per_atom": 0, "magnetic_order": "none"}, "notes_on_the_results": {"notes": ["This run failed a check, so its figures are only in these notes, as calculated, and aren't given as values. In r²SCAN+rVV10 the least direct gap is only 0.43 eV, under our limit of 0.7 eV, below which a response of third order depends strongly on the gap, and may not be converged.", "The electrons' response keeps r²SCAN's own gap, which is about 0.4 eV on its k-mesh, though a mesh can miss the band edges. The cell is clamped, as above its acoustic resonances, so the part that a piezoelectric strain adds is left out.", "r in pm/V, with its electrons' and its ions' parts in brackets, and x, y and z along a, b and c: r₆₃ = −12.3 (−12.6, +0.29), r₄₁ = −12.0 (−12.0, +0.06), r₅₁ = +0.32 (−0.19, +0.51), r₁₃ = −0.27 (−0.20, −0.07), and symmetry gives the rest.", "The largest coefficient for any polarisation of the light and direction of the field is 14.0 pm/V, for light polarised at θ = 56° from z and φ = 44° from x, and a field at θ = 53° from z and φ = 47° from x. The clamped permittivity along that field is 13.7.", "Of that coefficient, taken as positive, the electrons give +14.1 pm/V and the ions −0.15. The ions' largest parts come from the vibrations at 140 cm⁻¹ (+0.36 pm/V, with its kinetic energy 57% on Te and 42% on Ag), 215 cm⁻¹ (−0.32 pm/V, with 72% on Ge and 28% on Te) and 133 cm⁻¹ (+0.25 pm/V, with 55% on Te and 35% on Ag).", "The electrons' refractive index n at low frequency is 3.400 for light polarised across c and 3.486 along it. A field E changes the refractive index n by −n³rE/2.", "The product n³r reaches 563 pm/V, for about the same light and field as r.", "The ratio of n³r to the clamped permittivity along the field reaches 41.2 pm/V, for about the same light and field as r."]}, "run_times": {"this_property": ["r²SCAN DFPT Raman tensors and χ⁽²⁾ with their ground state (8 atoms, 4×4×4 k-mesh, 9×9×9 k-mesh for the density and further k-points of its own for the field's response): 61 s on one H100 GPU.", "r²SCAN+rVV10 finite-difference Γ-point phonons with their ground state (8 atoms, 147 k-points): 5.4 min on 4 vCPUs (Intel Xeon 6975P-C).", "r²SCAN DFPT permittivity and Born charges with their ground state (8 atoms, 147 k-points, further k-points of its own for the field's response): 3.0 min on 4 vCPUs (Intel Xeon 6975P-C).", "Together these used 34 vCPU-minutes and 61 s of an H100."]}}